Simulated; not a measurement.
{"formula": "Ca6AsP2N", "space_group": "P2_1/c", "property": "relaxed structure and formation energy", "method": {"name": "r²SCAN", "program": "dft", "known_error": "On compounds other than oxides and halides in our tests, it missed measured formation enthalpies by 0.06 eV per atom and volumes by 1.6% on average. Its competing phases and elements may have used any of our builds. Put on one zero, their energies agreed within 0.13 meV per atom in nine of ten, but about one magnetic run in fifty ended in another state."}, "notes": ["A learned potential took the relaxation's first steps, and DFT finished it. No distortion of lower symmetry was looked for, except any that an order of spins or orbitals brings, so the crystal may be unstable against one.", "The hull is built from a list of measured and predicted phases of these elements, in the same method. Most of those were relaxed by a learned potential and then loosely by DFT, which in a few left the potential's cell as it was.", "A label such as Ca1 counts that element's sites, in the structure's order.", "Our list of phases has no other structure of this formula, so none was compared.", "The gap in r²SCAN is typically 20 to 30% too narrow, by our tests."], "values": {"formation_energy_eV_per_atom": -1.221, "energy_above_hull_meV_per_atom": 94, "cohesive_energy_eV_per_atom": 3.91, "band_gap_eV": 1.61, "gap_is_direct": true, "least_direct_gap_eV": 1.61, "density_g_per_cm3": 2.63, "volume_Å3_per_atom": 24.67, "magnetic_order": "none", "dimensions_of_bonding": 3, "is_polar": false, "nearest_neighbours_Å": {"Ca–N": 2.43, "Ca–As": 2.82, "Ca–P": 2.88}, "neighbours": {"Ca1": "1 N at 2.43 Å, 1 As at 2.84 Å, 3 P (1 at 2.88, 1 at 3.25 and 1 at 3.48 Å) and 4 Ca (1 at 3.42, 1 at 3.47 and 2 at 3.51 Å)", "Ca2": "1 N at 2.51 Å, 1 As at 2.82 Å, 3 P (1 at 2.91, 1 at 3.16 and 1 at 3.62 Å) and 5 Ca at 3.41 to 3.66 Å", "Ca3": "1 N at 2.47 Å, 1 As at 2.84 Å and 2 P at 2.88 Å [CaNAsP₂, with angles of 88 to 136°]", "As": "6 Ca (2 at 2.82 and 4 at 2.84 Å)", "P": "8 Ca at 2.88 to 3.62 Å", "N": "6 Ca (2 at 2.43, 2 at 2.47 and 2 at 2.51 Å)"}, "lowest_mixture_of_other_formulas": [{"formula": "Ca3P2", "space_group": "C2/m", "share_of_atoms": 0.5, "formation_energy_eV_per_atom": -1.334, "structure_is_from": "OQMD"}, {"formula": "Ca3AsN", "space_group": "Pnma", "share_of_atoms": 0.5, "formation_energy_eV_per_atom": -1.296, "structure_is_from": "the Materials Project"}], "energy_above_that_mixture_meV_per_atom": 94}, "structure": {"cell": {"a": 6.863, "b": 7.298, "c": 11.998, "beta": 124.81}, "sites": [["Ca", "4e", 0.1522, 0.1737, 0.4415], ["Ca", "4e", 0.2574, 0.7115, 0.4283], ["Ca", "4e", 0.3974, 0.063, 0.27], ["As", "2a", 0, 0, 0], ["P", "4e", 0.2251, 0.0701, 0.7463], ["N", "2d", 0.5, 0, 0.5]], "relaxed_in": "r²SCAN", "before_relaxation": {"source": "a calculated one from the Alexandria database", "space_group": "P2_1/c", "cell": {"a": 6.874, "b": 7.33, "c": 12.05, "beta": 124.68}, "sites": [["Ca", "4e", 0.1508, 0.1728, 0.4407], ["Ca", "4e", 0.2573, 0.711, 0.4269], ["Ca", "4e", 0.3995, 0.0634, 0.2701], ["As", "2a", 0, 0, 0], ["P", "4e", 0.2232, 0.0718, 0.746], ["N", "2d", 0.5, 0, 0.5]]}}, "notes_on_the_results": {"notes": ["Through their 1 As, 3 P and 1 N, Ca1 and Ca2 each share edges with 9 Ca, and corners with 13 Ca (Ca–As/P/N–Ca 94 to 180°). Through its 1 As, 2 P and 1 N, Ca3 shares edges with 6 Ca, and corners with 12 Ca (Ca–N/P/As–Ca 89 to 180°).", "The formation energy is relative to fcc Ca, black As (not its usual form), black P (measured enthalpies usually start from red P or else from white P, which lies higher) and N₂ molecules.", "No moments survive from a start with parallel spins.", "The band gap is direct, at Γ."]}, "run_times": {"relaxation_and_ground_state": ["The learned potential PET-MAD, first guess at the structure, which DFT may not use (20 atoms): 18 s on 4 vCPUs (AMD EPYC).", "r²SCAN single point (20 atoms, 24 k-points, spin-polarised): 33 s on 4 vCPUs (AMD EPYC).", "r²SCAN single point (20 atoms, 90 k-points): 9 s on 16 vCPUs (AMD EPYC).", "r²SCAN relaxation (20 atoms, 24 k-points, 6 steps): 13 s on 16 vCPUs (AMD EPYC).", "r²SCAN single point with band energies (20 atoms, 24 k-points, bands at 53 k-points): 16 s on 16 vCPUs (AMD EPYC).", "r²SCAN single point with band energies (20 atoms, 24 k-points, bands at 10 k-points): 25 s on 4 vCPUs (AMD EPYC).", "Together these used 15 vCPU-minutes."]}}